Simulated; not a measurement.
{"formula": "CaCe3P4", "space_group": "Cmmm", "property": "Bader charges", "method": {"name": "r²SCAN, with Bader's analysis of the density", "program": "our DFT code", "known_error": "In our tests on over 100 crystals, our DFT code's and VASP's mean charges of an element differed by 0.01 e in the median, and by about 0.3 e at most, in perchlorates, where our DFT code's match a calculation with all the electrons."}, "notes": ["A Bader charge is not an oxidation state: in a salt it's usually smaller, and in an alloy it also counts how the atoms share the space.", "Our own script averages the atoms' charges, and gives any maximum of the density on a bond between two like atoms of a non-metal or metalloid to those atoms.", "Electrons between the atoms, as in an electride, count as an atom's unless the density has a maximum there.", "The remaining notes are on the crystal's structure and ground state.", "r²SCAN leaves the 4f electron of trivalent Ce at the Fermi level, which can make an insulator a metal. A partly filled 4f shell has several states in r²SCAN, and a calculation can end in one that is up to 0.1 eV per atom above the lowest.", "r²SCAN can give a metal moments that are too large, or that the real one lacks, and can choose the wrong order."], "caution": "The crystal's structure or ground state is in some doubt; see the notes after the results.", "structure": {"cell": {"a": 8.321, "b": 11.75, "c": 4.171}, "sites": [["Ca", "2a", 0, 0, 0], ["Ce", "2b", 0.5, 0, 0], ["Ce", "4f", 0.25, 0.25, 0.5], ["P", "4h", 0.2587, 0, 0.5], ["P", "4i", 0, 0.2532, 0]], "relaxed_in": "r²SCAN", "starting_structure": "a calculated one from the Alexandria database"}, "values": {"mean_charges_e": {"Ca": 1.46, "Ce": 1.72, "P": -1.66}, "mean_basin_volumes_Å3": {"Ca": 14.1, "Ce": 20.6, "P": 32.0}}, "ground_state": {"method": "r²SCAN", "program": "our DFT code", "energy_above_hull_meV_per_atom": 5, "magnetic_order": "ferromagnetic", "kind_of_order_is_decided_in_this_method": false}, "notes_on_the_results": {"notes": ["The remaining notes are on the crystal's structure and ground state.", "The magnetic order is undecided, since the lowest states are too close to rank with confidence."]}, "run_times": {"this_property": ["Our DFT code, r²SCAN single point with Bader charges (8 atoms, 432 k-points, spin-polarised): 72 s on 16 vCPUs (Intel Xeon)."]}}